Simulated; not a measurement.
{"material": "I4/mcm CuAl₂(211) on I4₁md NbP(103)", "family": "joints between two conductors", "design": {"substrate": "NbP", "film": "CuAl2", "fit": 1}, "method": "One abrupt interface between two stoichiometric slabs in vacuum, at 0 K, with the film strained to the substrate. Indices are on the axes of each space group's standard setting. Each crystal was relaxed beforehand in r²SCAN+rVV10 in VASP. The learned potential PET-MAD ranked its faces and endings, and with D3 chose the arrangement, and but for magnetic metals and some other magnets set the film's thinning and inner displacements and each slab's far face, which DFT holds as they are. r²SCAN+rVV10 in our DFT code (PAW, 480 eV, dipole correction) relaxed up to 6 Å on each side of the interface, and the same atoms of each slab alone, for up to three pairs of endings. The values are those of the pair with the highest work of separation less the cost of its two cuts, which is the potential's less what the bare slabs gain in DFT.", "check_against_measurements": {"summary": "The works were compared with published values for 30 pairs. The 6 pairs of solid elements, whose values rest on estimated surface energies, were 0.27 J/m² off (root mean square), but the 24 of a metal on a carbide, nitride or boride, mostly measured as liquid drops and then raised by 28% (the median by which the solid metals' calculated surface energies exceed their liquids' measured surface tensions), were 1.3 J/m² too high on average, and their differences hardly beat predicting none (1.15 against 1.26 J/m²). The work functions of 41 faces, nearly all of elements, were 0.31 eV off, and 0.11 eV too low on average. Works between other compounds, and the distance, are unchecked. About a fifth of the library was added after this comparison: most of its magnets, ordered alloys and semimetals, every crystal of over 24 atoms, and those with Pr, Nd or a noble gas.", "properties": {"work of separation": {"bar": "missed, with an error in a change of 1.18 J/m², against a bar of 0.45 and 1.44 for predicting no change", "least_change_taken_as_resolved": "1.45 J/m²"}, "contact potential": {"bar": "missed, with an error in a change of 0.41 eV, against a bar of 0.30 and 0.82 for predicting no change", "least_change_taken_as_resolved": "0.45 eV"}}}, "warnings": ["Nothing tests how far the two crystals would react in time, or whether this interface could be grown. Other faces, endings or oxygen contents can give very different values."], "substrate": {"formula": "NbP", "space_group": "I4_1md", "lattice_lengths_A": [3.334, 3.334, 11.399], "face": "(103)", "cells_in_the_ending": 1, "outer_planes_before_relaxing": "P, NbP at 0.6 Å, Nb at 1.3 Å, P at 2.5 Å", "on_the_relaxed_bare_face": "each element's outermost atom lies at a depth of 0.0 Å for P and 0.7 Å for Nb", "bare_work_function_eV": 4.99}, "film": {"formula": "CuAl2", "space_group": "I4/mcm", "lattice_lengths_A": [5.99, 5.99, 4.791], "face": "(211)", "cells_in_the_ending": 1, "outer_planes_before_relaxing": "CuAl, Al₂ at 0.6 Å, CuAl at 1.1 Å, CuAl at 2.4 Å", "on_the_relaxed_bare_face": "each element's outermost atom lies at a depth of 0.0 Å for Cu and 0.4 Å for Al", "note": "The lattice lengths are the unstrained crystal's, and the bare levels the strained film's.", "bare_work_function_eV": 4.26}, "fit": "2 cells of CuAl₂(211) on 3 of NbP(103), with [01-1] along [3-1-1], in 75.8 Å² and 120 atoms; the film is strained by +3.9% and −0.7% in the plane and −1.2% along its normal", "values": {"work_of_separation_J_per_m2": 2.31, "shortest_distance_across_A": 2.24, "contact_potential_eV": -0.73}, "standard_errors": {}, "definitions": {"work_of_separation_J_per_m2": "The energy to part the interface into two relaxed slabs, with the film still strained.", "shortest_distance_across_A": "The shortest distance between an atom of the substrate and one of the film.", "contact_potential_eV": "The film's work function less the substrate's, on the bare faces that join."}, "search": ["the learned potential PET-MAD, with D3's dispersion, relaxed 32 placings, and has a work of separation of 2.57 J/m² for this one", "NbP ends, before relaxing and in one cell of its face, in P, NbP at 0.6 Å, Nb at 1.3 Å, P at 2.5 Å", "CuAl₂ ends, before relaxing and in one cell of its face, in CuAl, Al₂ at 0.6 Å, CuAl at 1.1 Å, CuAl at 2.4 Å"], "other_endings": [], "bonding": "shortest distance across 2.24 Å (Cu–P, the film's atom first); contacts within 1.17 times their covalent radii and 0.7 Å of both atoms' shortest: Cu–P 5.3 per nm² at 2.24–2.54 Å, Al–P 9.2 per nm² at 2.32–2.59 Å, Cu–Nb 5.3 per nm² at 2.65–3.00 Å, Al–Nb 6.6 per nm² at 2.78–3.09 Å", "structure": {"cell_A": [[1.667, 7.583, 0.0], [-10.003, 0.0, 0.0], [0.0, 0.0, 35.84]], "symbols": "Nb Nb P P Nb Nb P P Nb Nb P P Nb Nb P P Nb Nb P P Nb Nb P P Nb Nb P P Nb Nb P P Nb Nb P P Nb Nb P P Nb Nb P P Nb Nb P P Nb Nb P P Nb Nb P P Nb Nb P P Cu Al Al Al Al Cu Cu Al Al Al Al Cu Cu Al Al Al Al Cu Cu Al Al Al Al Cu Cu Al Al Al Al Cu Cu Al Al Al Al Cu Cu Al Al Al Al Cu Cu Al Al Al Al Cu Cu Al Al Al Al Cu Cu Al Al Al Al Cu", "substrate_atoms": 60, "positions_from_the_learned_potential_A": [[-5.0, 2.21, 6.84], [-5.0, 5.54, 7.25], [-6.67, 0.34, 6.76], [-6.67, 3.82, 7.62], [-5.0, 0.13, 8.85], [-5.0, 3.34, 9.55], [-5.0, 5.91, 9.61], [-6.67, 1.52, 10.19], [-6.67, 5.5, 11.45], [-5.0, 1.16, 12.08], [-5.0, 3.69, 12.08], [-5.0, 6.93, 12.71], [-6.68, 3.29, 13.96], [-6.67, 6.53, 14.58], [-5.0, 1.48, 14.55], [-5.03, 4.73, 15.2], [-6.67, 1.12, 16.41], [-6.68, 4.33, 17.12], [-6.62, 6.88, 17.06], [-4.94, 2.56, 17.56], [-1.67, 2.21, 6.84], [-1.67, 5.54, 7.25], [-3.33, 0.34, 6.76], [-3.33, 3.82, 7.62], [-1.67, 0.13, 8.85], [-1.67, 3.34, 9.55], [-1.67, 5.91, 9.61], [-3.34, 1.52, 10.19], [-3.33, 5.5, 11.45], [-1.67, 1.16, 12.08], [-1.67, 3.69, 12.08], [-1.67, 6.93, 12.71], [-3.33, 3.3, 13.95], [-3.34, 6.53, 14.6], [-1.65, 1.48, 14.56], [-1.66, 4.75, 15.2], [-3.32, 1.12, 16.4], [-3.36, 4.4, 16.99], [-3.33, 6.95, 17.1], [-1.67, 2.69, 17.51], [-8.33, 2.21, 6.84], [-8.33, 5.54, 7.25], [0.0, 0.34, 6.76], [0.0, 3.82, 7.62], [-8.34, 0.13, 8.85], [-8.33, 3.34, 9.55], [-8.34, 5.91, 9.61], [-0.0, 1.52, 10.19], [-0.0, 5.5, 11.45], [-8.34, 1.16, 12.08], [-8.34, 3.69, 12.08], [-8.34, 6.93, 12.7], [0.0, 3.3, 13.96], [0.01, 6.53, 14.59], [-8.36, 1.48, 14.57], [-8.32, 4.73, 15.23], [-0.01, 1.07, 16.46], [0.03, 4.41, 17.09], [-0.06, 6.91, 17.11], [-8.41, 2.51, 17.7], [-8.63, 5.27, 29.08], [-1.38, 1.91, 28.74], [-7.54, 7.37, 28.51], [-1.17, 4.83, 28.64], [-8.93, 3.0, 28.36], [-0.02, 7.06, 28.12], [-7.91, 1.2, 26.89], [1.1, 5.33, 26.61], [-1.61, 3.4, 26.34], [-0.43, 0.83, 26.24], [-1.44, 6.42, 26.01], [-9.09, 2.96, 25.75], [-0.27, 4.69, 24.58], [-7.91, 1.21, 24.35], [1.07, 6.84, 24.08], [-7.81, 4.27, 23.99], [-0.5, 2.33, 23.68], [-1.45, 6.41, 23.47], [-9.29, 0.61, 22.32], [-0.29, 4.68, 22.05], [-7.94, 2.73, 21.8], [-1.79, 0.17, 21.75], [-7.89, 5.92, 21.32], [-0.49, 2.33, 21.11], [-1.77, 3.88, 19.59], [-9.02, 0.76, 19.82], [-0.66, 6.08, 19.48], [-9.09, 3.88, 19.64], [-1.56, 1.06, 19.16], [-8.24, 6.26, 18.66], [-3.63, 5.27, 29.08], [-6.39, 1.91, 28.74], [-2.54, 7.37, 28.51], [-6.17, 4.83, 28.64], [-3.92, 3.0, 28.36], [-5.02, 7.06, 28.12], [-2.91, 1.2, 26.89], [-3.9, 5.33, 26.61], [-6.61, 3.4, 26.34], [-5.43, 0.83, 26.24], [-6.44, 6.42, 26.01], [-4.09, 2.96, 25.75], [-5.27, 4.69, 24.58], [-2.9, 1.21, 24.35], [-3.93, 6.84, 24.08], [-2.8, 4.27, 23.99], [-5.49, 2.32, 23.73], [-6.46, 6.44, 23.46], [-4.28, 0.59, 22.36], [-5.31, 4.7, 22.08], [-2.92, 2.74, 21.7], [-6.77, 0.11, 21.58], [-2.83, 5.74, 21.5], [-5.45, 2.31, 21.2], [-6.71, 4.19, 20.09], [-4.11, 0.63, 19.85], [-5.61, 6.25, 19.19], [-4.32, 3.84, 19.58], [-6.63, 1.81, 19.17], [-3.14, 5.99, 19.14]], "relaxed_positions_A": [[-5.0, 2.21, 6.84], [-5.0, 5.54, 7.25], [-6.67, 0.34, 6.76], [-6.67, 3.82, 7.62], [-5.0, 0.13, 8.85], [-5.0, 3.34, 9.55], [-5.0, 5.91, 9.61], [-6.67, 1.52, 10.19], [-6.67, 5.5, 11.45], [-5.0, 1.16, 12.08], [-5.0, 3.69, 12.08], [-5.0, 6.94, 12.7], [-6.67, 3.29, 13.96], [-6.67, 6.53, 14.58], [-5.0, 1.48, 14.58], [-5.02, 4.73, 15.18], [-6.66, 1.09, 16.46], [-6.66, 4.33, 17.1], [-6.64, 6.87, 17.07], [-4.93, 2.58, 17.6], [-1.67, 2.21, 6.84], [-1.67, 5.54, 7.25], [-3.33, 0.34, 6.76], [-3.33, 3.82, 7.62], [-1.67, 0.13, 8.85], [-1.67, 3.34, 9.55], [-1.67, 5.91, 9.61], [-3.34, 1.52, 10.19], [-3.33, 5.5, 11.45], [-1.67, 1.16, 12.08], [-1.67, 3.69, 12.08], [-1.66, 6.93, 12.71], [-3.33, 3.3, 13.95], [-3.34, 6.54, 14.59], [-1.65, 1.49, 14.57], [-1.65, 4.75, 15.19], [-3.3, 1.11, 16.44], [-3.36, 4.36, 16.98], [-3.3, 6.93, 17.09], [-1.66, 2.69, 17.53], [-8.33, 2.21, 6.84], [-8.33, 5.54, 7.25], [0.0, 0.34, 6.76], [0.0, 3.82, 7.62], [-8.34, 0.13, 8.85], [-8.33, 3.34, 9.55], [-8.34, 5.91, 9.61], [-0.0, 1.52, 10.19], [0.0, 5.5, 11.45], [-8.34, 1.16, 12.08], [-8.34, 3.69, 12.08], [-8.34, 6.94, 12.7], [0.01, 3.3, 13.96], [0.01, 6.54, 14.61], [-8.34, 1.48, 14.59], [-8.32, 4.73, 15.22], [-0.01, 1.08, 16.46], [0.02, 4.41, 17.09], [-0.03, 6.92, 17.15], [-8.4, 2.56, 17.63], [-8.71, 5.28, 29.14], [-1.46, 1.92, 28.79], [-7.62, 7.38, 28.57], [-1.25, 4.84, 28.7], [-9.0, 3.01, 28.42], [-0.1, 7.06, 28.17], [-7.99, 1.2, 26.95], [1.03, 5.34, 26.67], [-1.68, 3.41, 26.4], [-0.51, 0.84, 26.29], [-1.52, 6.43, 26.06], [-9.17, 2.97, 25.81], [-0.34, 4.7, 24.63], [-7.98, 1.22, 24.4], [0.99, 6.85, 24.14], [-7.88, 4.28, 24.04], [-0.56, 2.32, 23.73], [-1.52, 6.43, 23.5], [-9.33, 0.6, 22.37], [-0.32, 4.66, 22.11], [-7.95, 2.74, 21.84], [-1.83, 0.16, 21.8], [-7.93, 5.9, 21.36], [-0.5, 2.33, 21.15], [-1.73, 3.88, 19.64], [-9.06, 0.71, 19.87], [-0.57, 6.09, 19.54], [-9.06, 3.82, 19.64], [-1.62, 1.1, 19.23], [-8.17, 6.16, 18.7], [-3.71, 5.28, 29.14], [-6.46, 1.92, 28.79], [-2.62, 7.38, 28.57], [-6.25, 4.84, 28.7], [-4.0, 3.01, 28.42], [-5.1, 7.06, 28.17], [-2.99, 1.2, 26.95], [-3.98, 5.34, 26.67], [-6.69, 3.41, 26.4], [-5.51, 0.84, 26.29], [-6.52, 6.43, 26.06], [-4.17, 2.97, 25.81], [-5.34, 4.7, 24.63], [-2.98, 1.22, 24.4], [-4.01, 6.85, 24.14], [-2.88, 4.28, 24.04], [-5.56, 2.33, 23.77], [-6.52, 6.45, 23.52], [-4.34, 0.6, 22.4], [-5.33, 4.73, 22.13], [-2.94, 2.74, 21.75], [-6.82, 0.12, 21.63], [-2.88, 5.78, 21.48], [-5.47, 2.35, 21.24], [-6.69, 4.25, 20.1], [-4.21, 0.64, 19.84], [-5.48, 6.33, 19.14], [-4.33, 3.85, 19.59], [-6.68, 1.9, 19.2], [-3.01, 5.95, 19.08]], "largest_force_eV_per_A": 0.051}, "run_times": ["structure search with the learned potential PET-MAD and D3 (120 atoms): 266 s on 16 vCPUs (AMD EPYC).", "r²SCAN+rVV10 relaxation of a slab in our DFT code, 3 runs (60 to 120 atoms): 36 to 198 s each on 16 vCPUs (Intel Xeon).", "r²SCAN+rVV10 single point of a slab in our DFT code, 3 runs (60 to 120 atoms): 46 to 292 s each on 16 vCPUs (Intel Xeon)."]}